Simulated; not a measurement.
{"material": "amorphous SiO₂/largely crystalline HfO₂ with an oxide layer of 50% Mg and 50% V, at 3.6×10¹⁴ cations/cm²", "family": "thinner and thicker dipole layers between amorphous silica and largely crystalline hafnia", "design": {"dopant": "V", "codopant": "Mg", "share": 50, "cations": 4}, "added_cations_1e14_per_cm2": {"Mg": 1.81, "V": 1.81}, "method": "Learned potentials made this structure. NEP89 quenched the two films, and PET-MAD relaxed them, and then, with every mass set to 25 u, melted the middle of the stack at 5000 K, held it at 3200 K for 4.5 ps, cooled it to 1400 K in 9 ps and then to 100 K, and relaxed it. r²SCAN at 500 eV (PAW, Γ point, dipole correction) then relaxed it for up to 12 steps, towards 0.12 eV/Å. Atoms tagged 0 stayed where the potentials put them, and those tagged 2 moved as one body. The undoped stacks' and crystalline oxides' values were calculated beforehand in the DFT code, with the same PAW files. A threshold shift is the vacuum step of a blank, which is the same stack with a layer of HfO₂, less this stack's. The blank's layer has as many cations as this one. What HSE06 adds to the blank is taken from a blank with eight. No cell was tested for whether bonds still join the silica to the hafnia.", "check_against_measurements": "At this dose the method failed its check. With La, Al and Y, mean shifts from the blank were 0.165 V off, where predicting no shift gives 0.166, though the three came out in the measured order. From the stack with no layer, which wasn't the check's zero, they were 0.05 V off. The measured values were interpolated or scaled from other doses, and the other elements and quantities are unchecked at this one. Measured with Mg alone, in other stacks: −0.2 V (Ritzenthaler et al., ICICDT 2015) and −0.5 V (Sato et al., VLSI Symposium 2008), both at unknown doses. No measured shift was compared for V.", "limits": "There is no silicon channel, gate metal or fixed charge, and the layer was put at the interface by hand. The potentials have no explicit long-range electrostatics. PET-MAD's energies favour large dipoles more than r²SCAN's do, so it probably exaggerates differences between layers. The slab's free faces can set its gap. The melt's height is fixed by an assumed volume for each oxide, which the added thickness mostly repeats.", "note": "This is one small glass. Its step scatters from glass to glass by 0.6 to 1.2 V, depending on the layer, so only the mean of many is a prediction. A state's shares are as the DFT code divides it among the atoms, and another division would give other shares.", "zero_of_the_shifts": "The blank only adds HfO₂ to HfO₂, which should shift nothing, yet its vacuum step lies 0.21 ± 0.05 V from that of the stack with no layer, for an unknown cause. So the zero of these shifts is unsure by about that much, and those from the blank were mostly more negative than the measured ones. This layer's mean shift is negative from the blank and positive from the stack with no layer, so the calculation doesn't show which way it moves a threshold.", "threshold_shift_of_all_cells_V": {"mean": -0.188, "standard_error": 0.069, "cells": 125, "mean_from_the_stack_with_no_layer": 0.022}, "r2SCAN": {"vacuum_step_hafnia_less_silica_eV": -0.712, "slab_gap_eV": 2.246, "highest_filled_state_shares": {"O": 0.95, "Si": 0.0, "Hf": 0.05, "Mg": 0.0, "V": 0.0}, "lowest_empty_state_shares": {"O": 0.28, "Si": 0.01, "Hf": 0.02, "Mg": 0.0, "V": 0.68}, "threshold_shift_V": -1.14, "largest_force_left_eV_per_angstrom": 0.071, "dopants": {"Mg": {"effective_coordination_number": 4.45, "oxygen_bond_angstrom": 2.035, "share_of_its_oxygens_on_Si": 0.3, "share_of_its_oxygens_on_Hf": 0.7}, "V": {"effective_coordination_number": 3.8, "oxygen_bond_angstrom": 1.697, "share_of_its_oxygens_on_Si": 0.38, "share_of_its_oxygens_on_Hf": 0.38}}, "Si_O_Si_bridges": 42, "oxygens_on_one_Si": 12, "O_O_bonds": 0}, "structure_from_the_learned_potentials": {"cell_angstrom": [10.5, 10.5, 28.0], "elements": "O O O O Si O Si O O O O O Si O O Si Si Si O Si Si O O O Si O Si O O Si O O O Si O O O O O Si Si O O Si O O O O O Si Si O O O O O O Si Si O Si O O O Si Si O O Si O O Si O O Hf Hf O O O O O O O O O Hf Hf O Hf O Hf Hf Hf Hf O O Hf O Hf O O O O O O O O Hf Hf O Hf Hf Hf O O O Hf O O O O O O Hf O Hf O O O O O O Hf Hf O O O Hf O O O O Hf Hf O Mg O V Mg O O O O O V", "tags": "10110000110111101011100100001110110111110001000101110100000011100101001011211212112221121211122221221211121222221122222121121111121221211112221211111111111", "positions_angstrom": [[4.52, 0.919, 10.062], [8.443, 6.073, 7.936], [7.611, 5.008, 10.19], [5.054, 9.82, 11.995], [9.724, 2.888, 8.418], [2.887, 0.908, 8.122], [4.263, 3.494, 7.09], [10.034, 6.24, 5.926], [1.011, 9.057, 10.103], [6.691, 8.872, 14.019], [4.219, 4.968, 6.423], [9.684, 6.495, 10.472], [3.386, 1.856, 9.41], [5.312, 6.313, 10.278], [4.866, 5.122, 14.926], [7.697, 0.242, 5.947], [1.606, 2.949, 11.945], [8.454, 5.959, 6.303], [0.018, 0.516, 11.396], [2.523, 5.874, 12.128], [6.634, 5.94, 11.103], [3.634, 6.554, 8.285], [2.22, 6.694, 6.12], [10.461, 2.932, 11.827], [1.938, 1.7, 7.036], [7.77, 4.581, 5.713], [6.352, 8.117, 6.207], [4.83, 7.526, 6.063], [8.28, 1.66, 12.241], [4.66, 2.696, 17.529], [6.351, 5.227, 12.546], [3.028, 2.708, 6.334], [8.915, 8.864, 9.163], [8.947, 5.523, 9.383], [8.655, 2.882, 7.23], [9.177, 1.973, 9.656], [4.233, 8.706, 9.765], [1.489, 4.62, 11.921], [2.372, 2.337, 10.632], [9.528, 1.759, 11.215], [7.491, 9.409, 8.59], [9.236, 10.458, 5.504], [0.541, 7.594, 8.021], [0.56, 9.526, 11.587], [6.641, 9.567, 5.475], [3.904, 3.24, 8.682], [10.012, 4.357, 9.052], [6.616, 9.869, 9.863], [6.643, 8.289, 7.79], [3.991, 7.097, 9.76], [5.018, 5.568, 13.417], [1.764, 9.425, 12.612], [7.672, 0.173, 7.581], [9.746, 8.669, 11.952], [0.144, 10.117, 7.788], [0.609, 8.67, 5.62], [5.844, 3.1, 6.919], [0.024, 8.908, 8.869], [0.727, 7.261, 6.421], [7.322, 1.73, 5.395], [9.017, 7.272, 11.768], [2.072, 2.407, 13.396], [2.788, 6.725, 10.788], [1.306, 0.767, 5.863], [0.179, 10.134, 6.158], [5.092, 9.944, 10.379], [0.671, 2.4, 7.836], [9.23, 6.504, 13.182], [3.73, 6.478, 6.687], [7.495, 7.1, 5.661], [5.773, 9.923, 16.741], [7.357, 3.101, 6.302], [9.942, 5.168, 15.216], [2.193, 8.783, 17.763], [7.424, 7.15, 22.177], [3.574, 5.467, 16.483], [4.878, 6.904, 17.338], [8.572, 1.9, 22.605], [10.114, 6.797, 17.073], [8.898, 3.651, 20.792], [1.875, 10.372, 15.506], [9.112, 3.612, 17.504], [3.322, 5.396, 22.602], [0.924, 3.647, 20.599], [0.885, 8.899, 22.557], [6.436, 0.029, 18.558], [4.055, 8.727, 16.963], [8.573, 8.898, 22.605], [7.388, 3.634, 18.657], [6.173, 3.652, 20.592], [0.24, 4.82, 17.088], [1.946, 1.973, 15.418], [0.896, 7.248, 18.615], [7.424, 3.65, 22.178], [3.328, 8.903, 22.601], [6.132, 8.901, 22.546], [4.764, 8.902, 21.072], [0.206, 8.468, 15.287], [10.016, 8.9, 21.083], [3.327, 1.9, 22.601], [7.593, 8.987, 18.82], [3.643, 3.65, 20.784], [10.375, 8.963, 18.833], [1.721, 6.673, 13.292], [2.0, 5.876, 17.662], [3.648, 7.15, 20.792], [9.033, 10.206, 16.709], [4.763, 1.902, 21.071], [7.427, 0.148, 22.178], [0.883, 1.901, 22.56], [10.015, 1.901, 21.084], [2.177, 3.648, 22.182], [0.484, 9.852, 17.051], [10.368, 5.453, 19.052], [8.896, 7.153, 20.786], [6.127, 5.401, 22.549], [2.177, 7.15, 22.182], [6.174, 7.148, 20.59], [0.926, 7.153, 20.598], [7.589, 7.582, 16.303], [3.647, 0.153, 20.785], [4.744, 7.194, 13.17], [7.565, 1.392, 15.212], [2.182, 0.149, 22.183], [4.924, 1.704, 18.831], [6.698, 7.365, 18.232], [7.308, 5.561, 18.657], [6.212, 3.14, 17.163], [1.786, 3.933, 15.989], [0.88, 5.404, 22.55], [7.426, 7.334, 11.428], [8.57, 5.403, 22.601], [4.761, 5.399, 21.074], [9.236, 7.065, 15.321], [6.131, 1.903, 22.545], [8.928, 10.081, 13.985], [0.536, 1.412, 17.122], [9.019, 1.711, 16.737], [4.922, 8.956, 18.896], [8.9, 0.15, 20.792], [0.926, 0.149, 20.602], [6.175, 0.149, 20.592], [2.006, 8.561, 14.398], [10.011, 5.403, 21.077], [7.895, 1.542, 18.484], [7.422, 9.617, 15.684], [3.801, 4.978, 12.54], [8.706, 1.17, 13.936], [0.158, 5.166, 13.395], [4.09, 9.369, 14.653], [10.05, 1.932, 14.765], [3.045, 7.354, 15.662], [3.726, 1.993, 16.378], [4.039, 4.143, 17.904], [5.179, 8.856, 13.444]]}, "structure_after_r2SCAN": {"cell_angstrom": [10.5, 10.5, 28.0], "elements": "O O O O Si O Si O O O O O Si O O Si Si Si O Si Si O O O Si O Si O O Si O O O Si O O O O O Si Si O O Si O O O O O Si Si O O O O O O Si Si O Si O O O Si Si O O Si O O Si O O Hf Hf O O O O O O O O O Hf Hf O Hf O Hf Hf Hf Hf O O Hf O Hf O O O O O O O O Hf Hf O Hf Hf Hf O O O Hf O O O O O O Hf O Hf O O O O O O Hf Hf O O O Hf O O O O Hf Hf O Mg O V Mg O O O O O V", "tags": "10110000110111101011100100001110110111110001000101110100000011100101001011211212112221121211122221221211121222221122222121121111121221211112221211111111111", "positions_angstrom": [[4.546, 0.924, 10.045], [8.443, 6.073, 7.936], [7.636, 4.994, 10.155], [5.056, 9.781, 11.969], [9.724, 2.888, 8.418], [2.887, 0.908, 8.122], [4.263, 3.494, 7.09], [10.034, 6.24, 5.926], [1.028, 9.084, 10.081], [6.836, 8.923, 13.935], [4.219, 4.968, 6.423], [9.717, 6.504, 10.437], [3.402, 1.845, 9.396], [5.358, 6.336, 10.243], [4.982, 4.998, 14.853], [7.697, 0.242, 5.947], [1.64, 2.94, 11.898], [8.454, 5.959, 6.303], [0.079, 0.533, 11.431], [2.568, 5.859, 12.082], [6.669, 5.925, 11.069], [3.634, 6.554, 8.285], [2.22, 6.694, 6.12], [10.486, 2.949, 11.801], [1.938, 1.7, 7.036], [7.77, 4.581, 5.713], [6.352, 8.117, 6.207], [4.83, 7.526, 6.063], [8.308, 1.638, 12.21], [4.863, 2.64, 17.427], [6.403, 5.14, 12.469], [3.028, 2.708, 6.334], [8.915, 8.857, 9.151], [8.964, 5.528, 9.37], [8.655, 2.882, 7.23], [9.207, 1.95, 9.646], [4.266, 8.725, 9.702], [1.551, 4.606, 11.819], [2.367, 2.3, 10.586], [9.564, 1.754, 11.206], [7.491, 9.409, 8.59], [9.236, 10.458, 5.504], [0.541, 7.594, 8.021], [0.594, 9.524, 11.58], [6.641, 9.567, 5.475], [3.904, 3.24, 8.682], [10.012, 4.357, 9.052], [6.642, 9.881, 9.869], [6.643, 8.289, 7.79], [4.032, 7.119, 9.74], [5.097, 5.501, 13.365], [1.809, 9.369, 12.58], [7.672, 0.173, 7.581], [9.767, 8.672, 11.905], [0.144, 10.117, 7.788], [0.609, 8.67, 5.62], [5.844, 3.1, 6.919], [0.024, 8.908, 8.869], [0.727, 7.261, 6.421], [7.322, 1.73, 5.395], [9.064, 7.259, 11.748], [2.136, 2.416, 13.335], [2.841, 6.762, 10.782], [1.306, 0.767, 5.863], [0.179, 10.134, 6.158], [5.11, 9.947, 10.362], [0.671, 2.4, 7.836], [9.321, 6.473, 13.138], [3.73, 6.478, 6.687], [7.495, 7.1, 5.661], [5.957, 9.848, 16.668], [7.357, 3.101, 6.302], [10.071, 5.091, 15.161], [2.368, 8.74, 17.655], [7.594, 7.089, 22.078], [3.726, 5.392, 16.425], [5.05, 6.829, 17.249], [8.741, 1.839, 22.506], [10.287, 6.723, 17.002], [9.068, 3.59, 20.693], [2.018, 10.346, 15.407], [9.282, 3.558, 17.459], [3.491, 5.335, 22.504], [1.094, 3.586, 20.5], [1.054, 8.838, 22.459], [6.632, -0.027, 18.478], [4.237, 8.646, 16.886], [8.743, 8.837, 22.506], [7.537, 3.58, 18.586], [6.342, 3.591, 20.494], [0.402, 4.756, 17.03], [2.104, 1.94, 15.366], [1.07, 7.2, 18.527], [7.594, 3.589, 22.08], [3.497, 8.842, 22.503], [6.301, 8.84, 22.448], [4.933, 8.841, 20.973], [0.357, 8.424, 15.254], [10.185, 8.84, 20.984], [3.496, 1.84, 22.502], [7.778, 8.925, 18.74], [3.813, 3.589, 20.685], [10.559, 8.915, 18.737], [1.77, 6.626, 13.26], [2.176, 5.819, 17.603], [3.817, 7.09, 20.693], [9.21, 10.188, 16.656], [4.933, 1.841, 20.973], [7.596, 0.088, 22.08], [1.052, 1.841, 22.461], [10.184, 1.84, 20.985], [2.346, 3.588, 22.083], [0.66, 9.836, 16.987], [10.536, 5.403, 18.965], [9.066, 7.092, 20.688], [6.296, 5.34, 22.45], [2.346, 7.089, 22.084], [6.343, 7.088, 20.492], [1.095, 7.092, 20.499], [7.763, 7.553, 16.224], [3.816, 0.092, 20.686], [4.909, 7.145, 13.18], [7.692, 1.331, 15.178], [2.351, 0.089, 22.085], [5.116, 1.648, 18.728], [6.86, 7.312, 18.166], [7.478, 5.505, 18.561], [6.414, 3.062, 17.05], [1.97, 3.897, 15.928], [1.049, 5.344, 22.452], [7.469, 7.305, 11.427], [8.739, 5.342, 22.503], [4.93, 5.339, 20.975], [9.4, 7.0, 15.277], [6.3, 1.842, 22.447], [9.107, 10.07, 13.948], [0.712, 1.406, 17.02], [9.173, 1.684, 16.663], [5.107, 8.877, 18.809], [9.069, 0.089, 20.694], [1.095, 0.088, 20.504], [6.344, 0.088, 20.494], [2.131, 8.513, 14.357], [10.18, 5.342, 20.979], [8.074, 1.489, 18.42], [7.609, 9.579, 15.622], [3.852, 4.977, 12.487], [8.814, 1.152, 13.888], [0.215, 5.082, 13.328], [4.239, 9.312, 14.625], [10.151, 1.948, 14.689], [3.197, 7.278, 15.578], [3.899, 1.957, 16.288], [4.269, 4.091, 17.839], [5.314, 8.825, 13.405]]}, "run_times": ["melt and quench of 2 cells with the learned potential PET-MAD, 64 runs (155 atoms): 1,816 to 5,618 s each on 4 vCPUs (AMD EPYC, Intel Xeon).", "r²SCAN relaxation, 128 runs (155 atoms): 90 to 798 s each on 16 vCPUs (AMD EPYC, Intel Xeon).", "HSE06 single point, 4 runs (155 atoms): 434 to 780 s each on 16 vCPUs (AMD EPYC)."]}